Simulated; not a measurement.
{"formula": "YAl2Ge2", "space_group": "P-3m1", "property": "vacancy", "of": {"defect": "Al vacancy", "charge": 0}, "method": {"name": "r²SCAN supercell, relaxed in a fixed cell", "program": "dft", "known_error": "In 25 pure metals the vacancy's energy was 0.3 eV from the measured one on average and up to 1.1 eV off; no alloy or metallic compound was checked, and of magnetic compounds only two oxides, whose O vacancies were 0.3 and 0.9 eV too high."}, "notes": ["It is in a supercell of 50 atoms that repeats every 9.9 Å.", "Its cell was run without spin, so no moment was looked for."], "structure": {"cell": {"a": 4.238, "c": 6.656}, "sites": [["Y", "1a", 0, 0, 0], ["Al", "2d", "1/3", "2/3", 0.3566], ["Ge", "2d", "1/3", "2/3", 0.7398]], "relaxed_in": "r²SCAN", "starting_structure": "a measured one from the Crystallography Open Database"}, "values": {"formation_energy_with_its_atom_put_in_its_element_eV": -0.12, "the_same_with_no_atom_moved_eV": 0.2, "element_as": "fcc Al (space group Fm-3m)", "change_of_net_moment_muB": null}, "ground_state": {"method": "r²SCAN", "program": "dft", "energy_above_hull_meV_per_atom": 0, "magnetic_order": "none"}, "notes_on_the_results": {"notes": ["Since its energy is below zero, the perfect crystal would give up some Al to the element.", "Relaxing moves the nearest atoms: 4 Ge by between 0.09 Å inwards and 0.17 Å outwards.", "A learned potential (PET-OMat) gave DFT its first guess, and found no other low minimum by pushing the atoms around this vacancy."]}, "run_times": {"this_property": ["The learned potential PET-OMat, relaxations of a supercell with a vacancy (49 atoms, 1 defect position): 21 s on 16 vCPUs (Intel Xeon).", "r²SCAN relaxation in a fixed cell, 2 runs (18 k-points): 29 s (50 atoms, 4 steps) and 37 s (49 atoms, 6 steps) on 16 vCPUs (AMD EPYC).", "r²SCAN single point, 2 runs (5 atoms): 8 s (180 k-points) and 30 s (1,500 k-points) on 4 vCPUs (AMD EPYC).", "r²SCAN single point, 2 runs (49 atoms): 22 s (18 k-points) and 2.4 min (150 k-points) on 16 vCPUs (AMD EPYC).", "Together these used 70 vCPU-minutes.", "Its runs, timed or not, include those on the perfect crystal, but not any shared ones behind its element's energy."]}}